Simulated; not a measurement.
{"material": "amorphous Ga₀.₉Si₀.₁O₁.₅₅ on SiGe", "family": "amorphous insulators on silicon, germanium and other cubic channels", "design": {"channel": "SiGe", "host": "Ga", "guest": "Si", "share": 0.1, "nitrogen": 0}, "what": "one periodic stack of amorphous Ga₀.₉Si₀.₁O₁.₅₅ and SiGe(001), with two interfaces", "formula": "Ga50Ge44O103Si50", "method": "A stack is periodic, with two abrupt interfaces on SiGe(001), and has no native oxide, interlayer, hydrogen or fixed charge. The insulator has just enough extra anions to take the electrons of the faces' cut bonds. The channel is an unstrained, ordered cell of eight atoms, and not a random alloy. The insulator was melted and quenched between the faces by the learned potential PET-MAD, with every mass set to 25 u, under restraints that keep the channel whole, its back bonds free of anions, the anions apart and the film unpolarised. Then r²SCAN relaxed it for up to about eight steps at one k-point, with the channel's inner planes held, and lined up the two sides by the potentials at their atoms. The insulator's edges are medians over 6 cells of the glass alone, which PET-MAD quenched and r²SCAN relaxed. They are from PBE0 with 1/ε∞ of exact exchange, in one snapshot of PET-MAD's zero-point and 300 K vibrations. The channel's edges are HSE06's at r²SCAN's lattice, with the valence edge raised as spin–orbit coupling raises r²SCAN's. The code is our DFT code, but for the channel's lattice and spin–orbit shift and the glass's ε∞, which are VASP's.", "check_against_measurements": {"summary": "This method failed its check, against internal photoemission from one group on 12 channels and photoemission from seven groups on silicon. Between channels, a change in the insulator's conduction edge over the channel's valence edge was 0.68 eV off (root mean square), where 0.5 was allowed and predicting no change gives 0.70. A change of insulator was 0.69 eV off for electrons, against 0.64, and 0.87 for holes, against 0.92. Without silica, both were about twice as far off as predicting no change. Against internal photoemission, the conduction edges of insulators other than silica lay 0.5 eV too low on silicon, on average, and 0.5 eV too high on germanium. Barriers for holes were 0.7 eV too high on average, and Al₂O₃'s and HfO₂'s on silicon 0.9 to 2.3 eV too high. Nine of the alloy channels weren't compared, SiGe among them. The channel's gap, which the barrier for electrons subtracts, is unchecked, as are the density, the permittivity and the bonds.", "properties": {}}, "caveats": ["The potential feels no long-range field, and it sets where the ions near the interface end up, and so the interface's dipole. Melting eight pairs again in r²SCAN moved their mean barriers by up to 0.7 eV, and the standard errors leave that out.", "A stack has a gap if r²SCAN gives it over 0.3 eV at its one k-point. The others are averaged in, and the mean is unsound if they are the majority.", "By our own rule, a cell is partly crystallised if its cations' strongest Bragg peak is over half a perfect crystal's. Glassy ones have 0.15 to 0.4 of it, and some lie between.", "The hybrid's gaps of these glasses can miss those of real films by about 2 eV either way. Silica's is 9.9 eV against a measured 8.9 (Afanas'ev and Stesmans, 2000)."], "this_stack": {"electron_barrier_ev": null, "hole_barrier_ev": null, "r2scan_gap_at_one_k_point_ev": 0.029}, "mean_of_all_stacks": {"electron_barrier_ev": null, "hole_barrier_ev": null, "percent_with_a_gap": 30.0}, "partly_crystallised": false, "strongest_bragg_peak_of_the_cations": 0.165, "mean_atom_of_the_channel_faces": {"bonds_to_insulator_anions": 2.125, "bonds_to_insulator_cations": 0.062, "bonds_along_the_face": 0.0, "share_with_under_four_bonds": 0.0}, "largest_force_left_ev_angstrom": 0.071, "quench_ps": 14.7, "structure_from_learned_potential": {"lattice_angstrom": [[11.106, 0.0, 0.0], [0.0, 11.106, 0.0], [0.0, 0.0, 32.879]], "sites_fractional": [["Si", 0.075, 0.0068, 0.4426], ["Ge", 0.2422, 0.2394, 0.428], ["Si", 0.9814, 0.4791, 0.4142], ["Ge", 0.278, 0.7611, 0.4214], ["Si", 0.4866, 0.9738, 0.4293], ["Ge", 0.7899, 0.2619, 0.4219], ["Si", 0.5365, 0.5184, 0.4208], ["Ge", 0.7417, 0.7293, 0.4184], ["Si", 0.1295, 0.3707, 0.3798], ["Ge", 0.3825, 0.118, 0.3853], ["Si", 0.122, 0.8802, 0.3841], ["Ge", 0.3921, 0.62, 0.3793], ["Si", 0.6304, 0.3682, 0.3815], ["Ge", 0.9045, 0.1082, 0.3825], ["Si", 0.6236, 0.8816, 0.3821], ["Ge", 0.8783, 0.6191, 0.3739], ["Si", 0.0054, 0.2476, 0.338], ["Ge", 0.2482, 0.002, 0.3399], ["Si", 0.0068, 0.7544, 0.3386], ["Ge", 0.2503, 0.5023, 0.3388], ["Si", 0.5023, 0.2459, 0.3405], ["Ge", 0.7518, 0.0068, 0.3399], ["Si", 0.5075, 0.7542, 0.3381], ["Ge", 0.7421, 0.4957, 0.3359], ["Si", 0.1223, 0.125, 0.2956], ["Ge", 0.3778, 0.375, 0.2956], ["Si", 0.1223, 0.625, 0.2956], ["Ge", 0.3778, 0.875, 0.2956], ["Si", 0.6223, 0.125, 0.2956], ["Ge", 0.8778, 0.375, 0.2956], ["Si", 0.6223, 0.625, 0.2956], ["Ge", 0.8778, 0.875, 0.2956], ["Si", 0.0027, 0.0, 0.2533], ["Ge", 0.2472, 0.25, 0.2533], ["Si", 0.0027, 0.5, 0.2533], ["Ge", 0.2472, 0.75, 0.2533], ["Si", 0.5027, 0.0, 0.2533], ["Ge", 0.7472, 0.25, 0.2533], ["Si", 0.5027, 0.5, 0.2533], ["Ge", 0.7472, 0.75, 0.2533], ["Si", 0.1223, 0.375, 0.2111], ["Ge", 0.3778, 0.125, 0.2111], ["Si", 0.1223, 0.875, 0.2111], ["Ge", 0.3778, 0.625, 0.2111], ["Si", 0.6223, 0.375, 0.2111], ["Ge", 0.8778, 0.125, 0.2111], ["Si", 0.6223, 0.875, 0.2111], ["Ge", 0.8778, 0.625, 0.2111], ["Si", 0.0027, 0.25, 0.1689], ["Ge", 0.2472, 0.0, 0.1689], ["Si", 0.0027, 0.75, 0.1689], ["Ge", 0.2472, 0.5, 0.1689], ["Si", 0.5027, 0.25, 0.1689], ["Ge", 0.7472, 0.0, 0.1689], ["Si", 0.5027, 0.75, 0.1689], ["Ge", 0.7472, 0.5, 0.1689], ["Si", 0.1223, 0.125, 0.1267], ["Ge", 0.3778, 0.375, 0.1267], ["Si", 0.1223, 0.625, 0.1267], ["Ge", 0.3778, 0.875, 0.1267], ["Si", 0.6223, 0.125, 0.1267], ["Ge", 0.8778, 0.375, 0.1267], ["Si", 0.6223, 0.625, 0.1267], ["Ge", 0.8778, 0.875, 0.1267], ["Si", 0.0077, 0.9991, 0.0821], ["Ge", 0.2474, 0.2481, 0.0836], ["Si", 0.9977, 0.5044, 0.0849], ["Ge", 0.252, 0.7521, 0.082], ["Si", 0.5043, 0.998, 0.0857], ["Ge", 0.7464, 0.2528, 0.0841], ["Si", 0.5053, 0.5038, 0.0815], ["Ge", 0.7466, 0.749, 0.0822], ["Si", 0.1155, 0.3767, 0.045], ["Ge", 0.3882, 0.1282, 0.0433], ["Si", 0.1299, 0.8772, 0.0365], ["Ge", 0.3991, 0.6453, 0.0381], ["Si", 0.6244, 0.3752, 0.0383], ["Ge", 0.8822, 0.1314, 0.0433], ["Si", 0.6064, 0.8645, 0.0427], ["Ge", 0.8836, 0.6283, 0.038], ["Si", 0.9837, 0.2739, 0.9996], ["Ge", 0.283, 0.996, 0.9962], ["Si", 0.0342, 0.7257, 0.9951], ["Ge", 0.2393, 0.5166, 0.009], ["Si", 0.5278, 0.2248, 0.998], ["Ge", 0.728, 0.0132, 0.009], ["Si", 0.4591, 0.7666, 0.9728], ["Ge", 0.7716, 0.4813, 0.9936], ["O", 0.3819, 0.2855, 0.5998], ["O", 0.4993, 0.887, 0.6894], ["O", 0.3327, 0.1755, 0.8021], ["Ga", 0.8375, 0.5703, 0.7724], ["O", 0.1291, 0.7075, 0.5977], ["Ga", 0.6092, 0.1302, 0.5093], ["O", 0.4586, 0.4654, 0.6582], ["O", 0.7709, 0.5374, 0.532], ["O", 0.6404, 0.9731, 0.893], ["Ga", 0.4151, 0.2369, 0.8442], ["Ga", 0.9859, 0.7941, 0.5792], ["O", 0.5242, 0.0829, 0.6455], ["O", 0.3008, 0.2827, 0.8843], ["Ga", 0.4384, 0.6481, 0.5423], ["O", 0.1063, 0.148, 0.4347], ["Ga", 0.3966, 0.4631, 0.5991], ["O", 0.5372, 0.057, 0.7485], ["O", 0.5685, 0.7257, 0.5255], ["O", 0.0216, 0.1739, 0.5194], ["O", 0.5445, 0.0376, 0.4691], ["O", 0.9374, 0.5284, 0.5915], ["O", 0.634, 0.1291, 0.9867], ["O", 0.419, 0.2454, 0.6939], ["O", 0.1694, 0.2395, 0.6743], ["O", 0.9413, 0.7931, 0.6365], ["O", 0.1183, 0.1738, 0.6038], ["O", 0.0529, 0.7717, 0.519], ["O", 0.6123, 0.1281, 0.8296], ["Si", 0.9013, 0.48, 0.5466], ["Ga", 0.3491, 0.5378, 0.9275], ["Ga", 0.2972, 0.7221, 0.7953], ["O", 0.4012, 0.889, 0.6103], ["O", 0.75, 0.4454, 0.8632], ["Ga", 0.0928, 0.6201, 0.4901], ["O", 0.9392, 0.3326, 0.6566], ["Ga", 0.9125, 0.5071, 0.8631], ["Ga", 0.0149, 0.1845, 0.6491], ["O", 0.8397, 0.341, 0.5483], ["O", 0.1097, 0.2611, 0.8265], ["O", 0.8308, 0.8586, 0.8965], ["O", 0.8765, 0.7261, 0.7549], ["O", 0.3368, 0.7939, 0.5417], ["Ga", 0.9441, 0.2721, 0.919], ["O", 0.8605, 0.1286, 0.6266], ["O", 0.2451, 0.7632, 0.6647], ["Ga", 0.088, 0.0819, 0.5575], ["O", 0.0149, 0.8718, 0.8058], ["O", 0.8005, 0.9628, 0.9648], ["O", 0.2313, 0.8049, 0.8355], ["O", 0.5591, 0.2932, 0.5218], ["O", 0.7154, 0.2926, 0.7764], ["O", 0.4859, 0.5051, 0.8941], ["Ga", 0.6665, 0.3778, 0.5572], ["O", 0.3794, 0.4883, 0.5388], ["Ga", 0.1342, 0.0261, 0.7178], ["Ga", 0.1171, 0.4956, 0.7828], ["O", 0.8811, 0.3617, 0.9747], ["Ga", 0.799, 0.0256, 0.915], ["Ga", 0.7783, 0.7957, 0.6504], ["O", 0.7508, 0.2125, 0.4736], ["O", 0.8461, 0.1661, 0.8951], ["O", 0.3641, 0.8267, 0.7564], ["O", 0.6608, 0.2521, 0.5979], ["Ga", 0.2941, 0.7545, 0.6091], ["O", 0.7796, 0.899, 0.6964], ["O", 0.2451, 0.4467, 0.8121], ["O", 0.5551, 0.4169, 0.7299], ["O", 0.3727, 0.6913, 0.9435], ["Ga", 0.3508, 0.1835, 0.9273], ["O", 0.499, 0.0717, 0.5555], ["Ga", 0.2091, 0.8468, 0.5085], ["Ga", 0.3423, 0.848, 0.7001], ["O", 0.7559, 0.0838, 0.5382], ["Si", 0.9581, 0.783, 0.9033], ["Si", 0.4393, 0.3892, 0.702], ["O", 0.1859, 0.9556, 0.469], ["O", 0.2157, 0.4447, 0.6122], ["O", 0.3966, 0.8621, 0.4403], ["Ga", 0.6705, 0.8102, 0.9077], ["Si", 0.5486, 0.0283, 0.8591], ["O", 0.6852, 0.5565, 0.794], ["Ga", 0.4166, 0.3716, 0.4994], ["O", 0.292, 0.0097, 0.7], ["O", 0.4047, 0.8993, 0.9802], ["O", 0.4497, 0.1128, 0.882], ["Ga", 0.2057, 0.3006, 0.7252], ["O", 0.3991, 0.6344, 0.5989], ["Ga", 0.6686, 0.1317, 0.7778], ["Ga", 0.0852, 0.545, 0.6146], ["O", 0.0118, 0.3942, 0.8876], ["O", 0.7115, 0.4097, 0.6634], ["O", 0.1294, 0.6188, 0.9862], ["Ga", 0.5113, 0.1808, 0.6004], ["Ga", 0.6155, 0.5278, 0.6421], ["O", 0.163, 0.0315, 0.8304], ["Ga", 0.8101, 0.0182, 0.5872], ["Ga", 0.7068, 0.3615, 0.7204], ["Ga", 0.1722, 0.3763, 0.8635], ["O", 0.7434, 0.2009, 0.6973], ["O", 0.5776, 0.4855, 0.5879], ["O", 0.9931, 0.0758, 0.6925], ["O", 0.2559, 0.0731, 0.95], ["Ga", 0.0381, 0.7723, 0.7647], ["O", 0.0472, 0.584, 0.4399], ["O", 0.0183, 0.5017, 0.5188], ["O", 0.4336, 0.6379, 0.8128], ["O", 0.075, 0.4023, 0.7379], ["O", 0.0451, 0.2187, 0.9587], ["O", 0.7945, 0.7559, 0.4716], ["O", 0.8891, 0.386, 0.437], ["Ga", 0.2326, 0.2813, 0.6242], ["O", 0.0456, 0.5815, 0.67], ["O", 0.6688, 0.6789, 0.6517], ["O", 0.6371, 0.6165, 0.4348], ["O", 0.2337, 0.704, 0.4738], ["O", 0.0824, 0.8561, 0.7174], ["O", 0.9606, 0.5208, 0.8071], ["O", 0.9702, 0.9645, 0.5732], ["Ga", 0.658, 0.3982, 0.8161], ["O", 0.5944, 0.7701, 0.9537], ["Ga", 0.7221, 0.6907, 0.5207], ["Ga", 0.5958, 0.6856, 0.816], ["O", 0.4924, 0.9211, 0.8315], ["Ga", 0.547, 0.9182, 0.6369], ["O", 0.2554, 0.5225, 0.8813], ["O", 0.6286, 0.8057, 0.7767], ["O", 0.9835, 0.7707, 0.9515], ["Ga", 0.4532, 0.0863, 0.6982], ["O", 0.4703, 0.4694, 0.46], ["O", 0.293, 0.4385, 0.9661], ["Si", 0.1191, 0.8952, 0.8399], ["O", 0.2997, 0.2774, 0.4771], ["O", 0.3131, 0.4244, 0.724], ["O", 0.8365, 0.4737, 0.7275], ["O", 0.4665, 0.2619, 0.9555], ["O", 0.1552, 0.1529, 0.7555], ["O", 0.1587, 0.6559, 0.768], ["O", 0.8375, 0.7921, 0.5475], ["Ga", 0.382, 0.9556, 0.5589], ["Ga", 0.9719, 0.4475, 0.6956], ["O", 0.219, 0.9823, 0.5499], ["O", 0.6473, 0.6882, 0.8697], ["O", 0.4966, 0.3749, 0.8276], ["Ga", 0.9081, 0.8523, 0.4984], ["Ga", 0.0744, 0.751, 0.6707], ["Ga", 0.4949, 0.9162, 0.7759], ["Ga", 0.7706, 0.2668, 0.6425], ["Ga", 0.3857, 0.503, 0.8442], ["Ga", 0.6456, 0.5337, 0.8995], ["O", 0.7038, 0.9106, 0.6149], ["O", 0.0592, 0.8731, 0.8843], ["O", 0.7915, 0.0243, 0.7614], ["O", 0.9406, 0.6563, 0.8811], ["Ga", 0.8655, 0.199, 0.5146], ["O", 0.7324, 0.5393, 0.9452], ["Si", 0.1884, 0.1561, 0.8066], ["Ga", 0.8302, 0.061, 0.7058], ["Ga", 0.767, 0.8561, 0.7512], ["O", 0.9468, 0.9754, 0.4659]]}, "structure_after_r2scan": {"lattice_angstrom": [[11.106, 0.0, 0.0], [0.0, 11.106, 0.0], [0.0, 0.0, 32.879]], "sites_fractional": [["Si", 0.0731, 0.9982, 0.4426], ["Ge", 0.2344, 0.2337, 0.4275], ["Si", 0.976, 0.4773, 0.4143], ["Ge", 0.2752, 0.7568, 0.422], ["Si", 0.4825, 0.9694, 0.4286], ["Ge", 0.7839, 0.2634, 0.4226], ["Si", 0.5302, 0.5137, 0.4208], ["Ge", 0.7354, 0.7221, 0.418], ["Si", 0.1259, 0.3687, 0.3807], ["Ge", 0.3786, 0.1156, 0.3858], ["Si", 0.1214, 0.8749, 0.3838], ["Ge", 0.387, 0.6171, 0.379], ["Si", 0.6259, 0.3651, 0.3812], ["Ge", 0.8918, 0.1138, 0.3813], ["Si", 0.6216, 0.8766, 0.383], ["Ge", 0.8742, 0.6172, 0.3737], ["Si", 0.0038, 0.2466, 0.3381], ["Ge", 0.2465, 0.9992, 0.3399], ["Si", 0.0037, 0.7517, 0.3383], ["Ge", 0.2467, 0.4985, 0.3386], ["Si", 0.499, 0.2427, 0.3402], ["Ge", 0.7478, 0.0011, 0.3396], ["Si", 0.5046, 0.7517, 0.3382], ["Ge", 0.7391, 0.4926, 0.3358], ["Si", 0.1223, 0.125, 0.2956], ["Ge", 0.3778, 0.375, 0.2956], ["Si", 0.1223, 0.625, 0.2956], ["Ge", 0.3778, 0.875, 0.2956], ["Si", 0.6223, 0.125, 0.2956], ["Ge", 0.8778, 0.375, 0.2956], ["Si", 0.6223, 0.625, 0.2956], ["Ge", 0.8778, 0.875, 0.2956], ["Si", 0.0027, 0.0, 0.2533], ["Ge", 0.2472, 0.25, 0.2533], ["Si", 0.0027, 0.5, 0.2533], ["Ge", 0.2472, 0.75, 0.2533], ["Si", 0.5027, 0.0, 0.2533], ["Ge", 0.7472, 0.25, 0.2533], ["Si", 0.5027, 0.5, 0.2533], ["Ge", 0.7472, 0.75, 0.2533], ["Si", 0.1223, 0.375, 0.2111], ["Ge", 0.3778, 0.125, 0.2111], ["Si", 0.1223, 0.875, 0.2111], ["Ge", 0.3778, 0.625, 0.2111], ["Si", 0.6223, 0.375, 0.2111], ["Ge", 0.8778, 0.125, 0.2111], ["Si", 0.6223, 0.875, 0.2111], ["Ge", 0.8778, 0.625, 0.2111], ["Si", 0.0027, 0.25, 0.1689], ["Ge", 0.2472, 0.0, 0.1689], ["Si", 0.0027, 0.75, 0.1689], ["Ge", 0.2472, 0.5, 0.1689], ["Si", 0.5027, 0.25, 0.1689], ["Ge", 0.7472, 0.0, 0.1689], ["Si", 0.5027, 0.75, 0.1689], ["Ge", 0.7472, 0.5, 0.1689], ["Si", 0.1223, 0.125, 0.1267], ["Ge", 0.3778, 0.375, 0.1267], ["Si", 0.1223, 0.625, 0.1267], ["Ge", 0.3778, 0.875, 0.1267], ["Si", 0.6223, 0.125, 0.1267], ["Ge", 0.8778, 0.375, 0.1267], ["Si", 0.6223, 0.625, 0.1267], ["Ge", 0.8778, 0.875, 0.1267], ["Si", 0.0056, 0.9995, 0.0828], ["Ge", 0.2454, 0.2491, 0.0846], ["Si", 0.9951, 0.5049, 0.0849], ["Ge", 0.2498, 0.7532, 0.082], ["Si", 0.5014, 0.9995, 0.0864], ["Ge", 0.7447, 0.2537, 0.0845], ["Si", 0.5034, 0.5051, 0.0819], ["Ge", 0.7461, 0.7484, 0.0832], ["Si", 0.1121, 0.3746, 0.0456], ["Ge", 0.3819, 0.127, 0.0443], ["Si", 0.1236, 0.8762, 0.0366], ["Ge", 0.3928, 0.6415, 0.0379], ["Si", 0.6182, 0.3737, 0.039], ["Ge", 0.8787, 0.1291, 0.0439], ["Si", 0.6061, 0.865, 0.0448], ["Ge", 0.8765, 0.6265, 0.0378], ["Si", 0.9787, 0.2725, 0.0013], ["Ge", 0.2781, 0.9918, 0.9981], ["Si", 0.0271, 0.7234, 0.9965], ["Ge", 0.2325, 0.5135, 0.0098], ["Si", 0.5213, 0.223, 0.9998], ["Ge", 0.7225, 0.0125, 0.0108], ["Si", 0.4434, 0.758, 0.9743], ["Ge", 0.7624, 0.4776, 0.9947], ["O", 0.3707, 0.2765, 0.5997], ["O", 0.4832, 0.8846, 0.6906], ["O", 0.3126, 0.1664, 0.8046], ["Ga", 0.8183, 0.5635, 0.7728], ["O", 0.1202, 0.6973, 0.5964], ["Ga", 0.5977, 0.1224, 0.5102], ["O", 0.4425, 0.4608, 0.6575], ["O", 0.7625, 0.528, 0.5317], ["O", 0.6238, 0.9675, 0.8955], ["Ga", 0.3928, 0.2341, 0.8457], ["Ga", 0.9758, 0.7856, 0.5798], ["O", 0.5119, 0.0709, 0.6447], ["O", 0.282, 0.2775, 0.8867], ["Ga", 0.4295, 0.6419, 0.542], ["O", 0.1004, 0.1401, 0.4341], ["Ga", 0.3826, 0.4549, 0.5979], ["O", 0.5188, 0.0553, 0.7502], ["O", 0.5636, 0.7147, 0.5267], ["O", 0.0114, 0.1605, 0.5197], ["O", 0.5382, 0.0327, 0.4688], ["O", 0.9267, 0.5174, 0.5915], ["O", 0.6281, 0.1282, 0.9889], ["O", 0.4163, 0.2385, 0.6907], ["O", 0.1549, 0.2353, 0.6744], ["O", 0.9282, 0.7786, 0.6365], ["O", 0.1053, 0.1653, 0.6042], ["O", 0.0473, 0.7639, 0.5183], ["O", 0.6124, 0.1161, 0.8308], ["Si", 0.8928, 0.4701, 0.5462], ["Ga", 0.3312, 0.5411, 0.9274], ["Ga", 0.2786, 0.7184, 0.7959], ["O", 0.3889, 0.8772, 0.6107], ["O", 0.7307, 0.44, 0.8636], ["Ga", 0.0873, 0.6124, 0.4909], ["O", 0.9226, 0.3231, 0.6573], ["Ga", 0.8931, 0.501, 0.8641], ["Ga", 0.0007, 0.1763, 0.6491], ["O", 0.8307, 0.3316, 0.5483], ["O", 0.0917, 0.2549, 0.829], ["O", 0.8147, 0.851, 0.8984], ["O", 0.8552, 0.7194, 0.7557], ["O", 0.3361, 0.7895, 0.5384], ["Ga", 0.9303, 0.2685, 0.9218], ["O", 0.8453, 0.12, 0.6271], ["O", 0.2299, 0.7562, 0.6664], ["Ga", 0.0782, 0.0704, 0.5584], ["O", 0.9936, 0.8569, 0.8083], ["O", 0.7866, 0.9554, 0.9661], ["O", 0.2146, 0.8009, 0.8368], ["O", 0.5499, 0.2865, 0.521], ["O", 0.6944, 0.2879, 0.7763], ["O", 0.4684, 0.5052, 0.8947], ["Ga", 0.6559, 0.3707, 0.5568], ["O", 0.3689, 0.4818, 0.5379], ["Ga", 0.1187, 0.0205, 0.719], ["Ga", 0.0978, 0.4899, 0.7839], ["O", 0.8725, 0.3578, 0.9772], ["Ga", 0.784, 0.0189, 0.9165], ["Ga", 0.7651, 0.7856, 0.6498], ["O", 0.746, 0.2079, 0.4731], ["O", 0.832, 0.1614, 0.8989], ["O", 0.3474, 0.8237, 0.758], ["O", 0.6481, 0.2466, 0.5981], ["Ga", 0.2811, 0.7443, 0.6117], ["O", 0.7643, 0.89, 0.6955], ["O", 0.2264, 0.4389, 0.8132], ["O", 0.5395, 0.4152, 0.7289], ["O", 0.3511, 0.6952, 0.9433], ["Ga", 0.3421, 0.1818, 0.9292], ["O", 0.4877, 0.0644, 0.5554], ["Ga", 0.2028, 0.8393, 0.5085], ["Ga", 0.326, 0.844, 0.7016], ["O", 0.7444, 0.0775, 0.5384], ["Si", 0.9427, 0.7764, 0.905], ["Si", 0.4259, 0.3814, 0.7008], ["O", 0.1835, 0.9531, 0.4704], ["O", 0.2048, 0.4351, 0.6114], ["O", 0.3926, 0.8577, 0.4404], ["Ga", 0.6541, 0.8045, 0.9093], ["Si", 0.5378, 0.0259, 0.8602], ["O", 0.6651, 0.5504, 0.7946], ["Ga", 0.4076, 0.366, 0.4986], ["O", 0.2775, 0.0063, 0.701], ["O", 0.4006, 0.8945, 0.9835], ["O", 0.4436, 0.1169, 0.8829], ["Ga", 0.1854, 0.2951, 0.7256], ["O", 0.3853, 0.6266, 0.598], ["Ga", 0.655, 0.1255, 0.7777], ["Ga", 0.0748, 0.5371, 0.6143], ["O", 0.9939, 0.3901, 0.8893], ["O", 0.6962, 0.4055, 0.6629], ["O", 0.1244, 0.6185, 0.9878], ["Ga", 0.5001, 0.172, 0.6008], ["Ga", 0.5987, 0.5228, 0.6415], ["O", 0.1376, 0.0246, 0.8301], ["Ga", 0.7982, 0.009, 0.5873], ["Ga", 0.6897, 0.3554, 0.72], ["Ga", 0.1539, 0.3714, 0.8653], ["O", 0.7268, 0.1951, 0.6969], ["O", 0.5653, 0.4775, 0.5874], ["O", 0.9781, 0.0706, 0.6931], ["O", 0.2515, 0.0669, 0.9515], ["Ga", 0.0175, 0.7651, 0.7652], ["O", 0.0357, 0.583, 0.4412], ["O", 0.0112, 0.4929, 0.5191], ["O", 0.4151, 0.6343, 0.8142], ["O", 0.0576, 0.3977, 0.7387], ["O", 0.0378, 0.2174, 0.9601], ["O", 0.7887, 0.747, 0.471], ["O", 0.8838, 0.3851, 0.4377], ["Ga", 0.2208, 0.2721, 0.624], ["O", 0.0344, 0.5699, 0.6698], ["O", 0.6455, 0.6766, 0.6514], ["O", 0.6319, 0.6099, 0.4354], ["O", 0.2282, 0.6974, 0.4732], ["O", 0.068, 0.8516, 0.7194], ["O", 0.9409, 0.5135, 0.8084], ["O", 0.9598, 0.9558, 0.5751], ["Ga", 0.6392, 0.3921, 0.8165], ["O", 0.5791, 0.7557, 0.9549], ["Ga", 0.7163, 0.682, 0.5198], ["Ga", 0.578, 0.6813, 0.8166], ["O", 0.4742, 0.9211, 0.8336], ["Ga", 0.5354, 0.9054, 0.6376], ["O", 0.2372, 0.5182, 0.8819], ["O", 0.609, 0.8035, 0.7783], ["O", 0.9717, 0.7648, 0.953], ["Ga", 0.4411, 0.078, 0.6978], ["O", 0.463, 0.4664, 0.4601], ["O", 0.2836, 0.4378, 0.966], ["Si", 0.0993, 0.8873, 0.8408], ["O", 0.291, 0.2713, 0.4768], ["O", 0.2993, 0.4111, 0.7234], ["O", 0.82, 0.4656, 0.7282], ["O", 0.4583, 0.2592, 0.9574], ["O", 0.1366, 0.1503, 0.7568], ["O", 0.1406, 0.6493, 0.77], ["O", 0.8317, 0.7833, 0.5464], ["Ga", 0.3735, 0.9451, 0.5593], ["Ga", 0.9548, 0.4411, 0.6955], ["O", 0.2085, 0.9702, 0.552], ["O", 0.6312, 0.6839, 0.8705], ["O", 0.4775, 0.3689, 0.8288], ["Ga", 0.9034, 0.8417, 0.4972], ["Ga", 0.058, 0.7409, 0.6736], ["Ga", 0.4762, 0.9153, 0.778], ["Ga", 0.7568, 0.2613, 0.6427], ["Ga", 0.367, 0.4989, 0.8444], ["Ga", 0.6289, 0.53, 0.9004], ["O", 0.6916, 0.9008, 0.6141], ["O", 0.0421, 0.8678, 0.8858], ["O", 0.7745, 0.0179, 0.7599], ["O", 0.9244, 0.6488, 0.8833], ["Ga", 0.8564, 0.19, 0.5147], ["O", 0.7208, 0.527, 0.9453], ["Si", 0.1674, 0.15, 0.8077], ["Ga", 0.8138, 0.0531, 0.7041], ["Ga", 0.7466, 0.8501, 0.7507], ["O", 0.944, 0.9643, 0.4646]]}, "definitions": "The barrier for holes is the channel's valence edge less the insulator's, and that for electrons is the insulator's conduction edge less the channel's. By our own rule, the glass's valence edge passes over one filled level for every 20 anions, which in oxides usually puts it 0.2 to 0.7 eV under the highest, and with nitrogen can put it further. Its conduction edge passes over up to as many empty levels that are spread over fewer than ten atoms.", "notes_on_the_results": {"why_null": "Most of this design's stacks have no gap, so charge can cross their interfaces and pin the line-up. The mean barriers are left null, as are those of each stack with no gap."}, "run_times": ["r²SCAN and HSE06 on the channel's crystal in our DFT code (8 atoms): 40 s on 16 vCPUs (AMD EPYC).", "melt, quench and vibrations of the glass with PET-MAD, 6 runs (125 atoms): 2,671 to 3,158 s each on 4 vCPUs (AMD EPYC).", "r²SCAN relaxation of the glass in our DFT code, 6 runs (125 atoms): 157 to 601 s each on 16 vCPUs (AMD EPYC, Intel Xeon).", "levels of the glass in our DFT code, once with HSE06 and twice with dielectric-dependent PBE0, 6 runs (125 atoms): 372 to 672 s each on 16 vCPUs (AMD EPYC).", "melt and quench of the insulator on the channel with PET-MAD, 10 runs (247 atoms): 687 to 1,580 s each on 16 vCPUs (AMD EPYC, Intel Xeon).", "r²SCAN relaxation of the stack in our DFT code, 10 runs (247 atoms): 205 to 634 s each on 16 vCPUs (AMD EPYC, Intel Xeon)."]}